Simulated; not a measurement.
{"material": "amorphous Ti₀.₆Al₀.₄O₁.₈ on SiGe", "family": "amorphous insulators on silicon, germanium and other cubic channels", "design": {"channel": "SiGe", "host": "Ti", "guest": "Al", "share": 0.4, "nitrogen": 0}, "what": "one periodic stack of amorphous Ti₀.₆Al₀.₄O₁.₈ and SiGe(001), with two interfaces", "formula": "Al18Ti27Ge44O97Si44", "method": "A stack is periodic, with two abrupt interfaces on SiGe(001), and has no native oxide, interlayer, hydrogen or fixed charge. The insulator has just enough extra anions to take the electrons of the faces' cut bonds. The channel is an unstrained, ordered cell of eight atoms, and not a random alloy. The insulator was melted and quenched between the faces by the learned potential PET-MAD, with every mass set to 25 u, under restraints that keep the channel whole, its back bonds free of anions, the anions apart and the film unpolarised. Then r²SCAN relaxed it for up to about eight steps at one k-point, with the channel's inner planes held, and lined up the two sides by the potentials at their atoms. The insulator's edges are medians over 6 cells of the glass alone, which PET-MAD quenched and r²SCAN relaxed. They are from PBE0 with 1/ε∞ of exact exchange, in one snapshot of PET-MAD's zero-point and 300 K vibrations. The channel's edges are HSE06's at r²SCAN's lattice, with the valence edge raised as spin–orbit coupling raises r²SCAN's. The code is our DFT code, but for the channel's lattice and spin–orbit shift and the glass's ε∞, which are VASP's.", "check_against_measurements": {"summary": "This method failed its check, against internal photoemission from one group on 12 channels and photoemission from seven groups on silicon. Between channels, a change in the insulator's conduction edge over the channel's valence edge was 0.68 eV off (root mean square), where 0.5 was allowed and predicting no change gives 0.70. A change of insulator was 0.69 eV off for electrons, against 0.64, and 0.87 for holes, against 0.92. Without silica, both were about twice as far off as predicting no change. Against internal photoemission, the conduction edges of insulators other than silica lay 0.5 eV too low on silicon, on average, and 0.5 eV too high on germanium. Barriers for holes were 0.7 eV too high on average, and Al₂O₃'s and HfO₂'s on silicon 0.9 to 2.3 eV too high. Nine of the alloy channels weren't compared, SiGe among them. The channel's gap, which the barrier for electrons subtracts, is unchecked, as are the density, the permittivity and the bonds.", "properties": {}}, "caveats": ["The potential feels no long-range field, and it sets where the ions near the interface end up, and so the interface's dipole. Melting eight pairs again in r²SCAN moved their mean barriers by up to 0.7 eV, and the standard errors leave that out.", "A stack has a gap if r²SCAN gives it over 0.3 eV at its one k-point. The others are averaged in, and the mean is unsound if they are the majority.", "By our own rule, a cell is partly crystallised if its cations' strongest Bragg peak is over half a perfect crystal's. Glassy ones have 0.15 to 0.4 of it, and some lie between.", "The hybrid's gaps of these glasses can miss those of real films by about 2 eV either way. Silica's is 9.9 eV against a measured 8.9 (Afanas'ev and Stesmans, 2000)."], "this_stack": {"electron_barrier_ev": 0.769, "hole_barrier_ev": 3.697, "r2scan_gap_at_one_k_point_ev": 0.736}, "mean_of_all_stacks": {"electron_barrier_ev": 0.784, "hole_barrier_ev": 3.682, "percent_with_a_gap": 80.0}, "partly_crystallised": false, "strongest_bragg_peak_of_the_cations": 0.246, "mean_atom_of_the_channel_faces": {"bonds_to_insulator_anions": 2.0, "bonds_to_insulator_cations": 0.0, "bonds_along_the_face": 0.0, "share_with_under_four_bonds": 0.0}, "largest_force_left_ev_angstrom": 0.083, "quench_ps": 14.4, "structure_from_learned_potential": {"lattice_angstrom": [[11.106, 0.0, 0.0], [0.0, 11.106, 0.0], [0.0, 0.0, 31.114]], "sites_fractional": [["Si", 0.9831, 0.9693, 0.4464], ["Ge", 0.2537, 0.2741, 0.4508], ["Si", 0.0209, 0.5264, 0.4467], ["Ge", 0.2377, 0.7288, 0.4394], ["Si", 0.5262, 0.0102, 0.445], ["Ge", 0.7236, 0.2278, 0.4451], ["Si", 0.4615, 0.4897, 0.4493], ["Ge", 0.7537, 0.7798, 0.4483], ["Si", 0.1157, 0.3784, 0.4025], ["Ge", 0.3763, 0.1263, 0.407], ["Si", 0.1178, 0.8725, 0.3999], ["Ge", 0.377, 0.6156, 0.3958], ["Si", 0.6072, 0.3784, 0.4058], ["Ge", 0.8824, 0.1221, 0.404], ["Si", 0.6225, 0.8803, 0.3972], ["Ge", 0.871, 0.6264, 0.4053], ["Si", 0.0013, 0.2486, 0.3583], ["Ge", 0.2476, 0.0031, 0.3593], ["Si", 0.9973, 0.7456, 0.3571], ["Ge", 0.2411, 0.4953, 0.3551], ["Si", 0.4984, 0.2488, 0.3588], ["Ge", 0.7524, 0.0046, 0.356], ["Si", 0.5027, 0.7483, 0.356], ["Ge", 0.7417, 0.4989, 0.3605], ["Si", 0.1223, 0.125, 0.3123], ["Ge", 0.3778, 0.375, 0.3123], ["Si", 0.1223, 0.625, 0.3123], ["Ge", 0.3778, 0.875, 0.3123], ["Si", 0.6223, 0.125, 0.3123], ["Ge", 0.8778, 0.375, 0.3123], ["Si", 0.6223, 0.625, 0.3123], ["Ge", 0.8778, 0.875, 0.3123], ["Si", 0.0027, 0.0, 0.2677], ["Ge", 0.2472, 0.25, 0.2677], ["Si", 0.0027, 0.5, 0.2677], ["Ge", 0.2472, 0.75, 0.2677], ["Si", 0.5027, 0.0, 0.2677], ["Ge", 0.7472, 0.25, 0.2677], ["Si", 0.5027, 0.5, 0.2677], ["Ge", 0.7472, 0.75, 0.2677], ["Si", 0.1223, 0.375, 0.2231], ["Ge", 0.3778, 0.125, 0.2231], ["Si", 0.1223, 0.875, 0.2231], ["Ge", 0.3778, 0.625, 0.2231], ["Si", 0.6223, 0.375, 0.2231], ["Ge", 0.8778, 0.125, 0.2231], ["Si", 0.6223, 0.875, 0.2231], ["Ge", 0.8778, 0.625, 0.2231], ["Si", 0.0027, 0.25, 0.1785], ["Ge", 0.2472, 0.0, 0.1785], ["Si", 0.0027, 0.75, 0.1785], ["Ge", 0.2472, 0.5, 0.1785], ["Si", 0.5027, 0.25, 0.1785], ["Ge", 0.7472, 0.0, 0.1785], ["Si", 0.5027, 0.75, 0.1785], ["Ge", 0.7472, 0.5, 0.1785], ["Si", 0.1223, 0.125, 0.1339], ["Ge", 0.3778, 0.375, 0.1339], ["Si", 0.1223, 0.625, 0.1339], ["Ge", 0.3778, 0.875, 0.1339], ["Si", 0.6223, 0.125, 0.1339], ["Ge", 0.8778, 0.375, 0.1339], ["Si", 0.6223, 0.625, 0.1339], ["Ge", 0.8778, 0.875, 0.1339], ["Si", 0.0027, 0.9999, 0.0899], ["Ge", 0.2515, 0.2466, 0.0871], ["Si", 0.0001, 0.4992, 0.0895], ["Ge", 0.246, 0.7536, 0.0885], ["Si", 0.5072, 0.9977, 0.0871], ["Ge", 0.7437, 0.254, 0.0892], ["Si", 0.502, 0.499, 0.0893], ["Ge", 0.748, 0.7506, 0.0872], ["Si", 0.1142, 0.37, 0.0456], ["Ge", 0.3894, 0.1239, 0.0408], ["Si", 0.1147, 0.8742, 0.043], ["Ge", 0.3873, 0.6336, 0.0463], ["Si", 0.6101, 0.3676, 0.0428], ["Ge", 0.8855, 0.1351, 0.0491], ["Si", 0.6304, 0.8787, 0.0399], ["Ge", 0.8781, 0.6213, 0.0434], ["Si", 0.0216, 0.2244, 0.999], ["Ge", 0.2364, 0.0136, 0.0004], ["Si", 0.0182, 0.7263, 0.999], ["Ge", 0.2321, 0.5193, 0.0103], ["Si", 0.5293, 0.2218, 0.9915], ["Ge", 0.7578, 0.0285, 1.0], ["Si", 0.5269, 0.7306, 0.9979], ["Ge", 0.7266, 0.5079, 0.0019], ["Al", 0.4678, 0.9333, 0.8544], ["O", 0.9818, 0.2763, 0.6637], ["O", 0.4691, 0.7644, 0.9521], ["O", 0.2698, 0.9831, 0.9453], ["O", 0.4825, 0.9167, 0.4812], ["Ti", 0.2374, 0.5017, 0.905], ["O", 0.7436, 0.2202, 0.6917], ["O", 0.8733, 0.8828, 0.4606], ["O", 0.5273, 0.2143, 0.7439], ["O", 0.7101, 0.7033, 0.5882], ["O", 0.3466, 0.7566, 0.7887], ["Al", 0.7483, 0.037, 0.6836], ["Ti", 0.8623, 0.3774, 0.6782], ["O", 0.3865, 0.4409, 0.7434], ["O", 0.956, 0.4341, 0.8107], ["O", 0.3639, 0.3905, 0.4665], ["O", 0.9983, 0.8144, 0.6347], ["O", 0.2818, 0.1681, 0.8775], ["Ti", 0.4911, 0.3595, 0.7848], ["O", 0.0576, 0.0121, 0.4878], ["Ti", 0.2246, 0.0187, 0.8915], ["O", 0.8545, 0.0245, 0.8727], ["O", 0.2884, 0.244, 0.711], ["O", 0.4697, 0.5219, 0.8085], ["O", 0.7481, 0.4504, 0.9492], ["O", 0.4752, 0.7649, 0.5581], ["O", 0.5833, 0.376, 0.5443], ["Ti", 0.8338, 0.1414, 0.8299], ["O", 0.8136, 0.4773, 0.565], ["O", 0.1712, 0.224, 0.4961], ["Al", 0.0126, 0.8404, 0.5796], ["Ti", 0.1949, 0.3522, 0.5975], ["O", 0.0936, 0.2463, 0.814], ["O", 0.9275, 0.0149, 0.8001], ["Ti", 0.4507, 0.2231, 0.8872], ["O", 0.8472, 0.0183, 0.9548], ["O", 0.122, 0.9646, 0.5725], ["O", 0.5352, 0.3286, 0.8485], ["O", 0.9422, 0.1459, 0.5531], ["O", 0.64, 0.1313, 0.9837], ["O", 0.3505, 0.3814, 0.8811], ["Al", 0.7358, 0.8255, 0.5526], ["O", 0.9326, 0.522, 0.8969], ["O", 0.6588, 0.3657, 0.7713], ["O", 0.5916, 0.5737, 0.8877], ["Ti", 0.4823, 0.4064, 0.5902], ["Al", 0.6976, 0.2085, 0.7505], ["O", 0.2739, 0.4666, 0.9589], ["Al", 0.1099, 0.6841, 0.7448], ["O", 0.1499, 0.6567, 0.8002], ["O", 0.2407, 0.4535, 0.8112], ["O", 0.9753, 0.6946, 0.7178], ["Ti", 0.2254, 0.3074, 0.839], ["O", 0.6235, 0.1086, 0.4625], ["Al", 0.6477, 0.2401, 0.6431], ["O", 0.8693, 0.4239, 0.7349], ["O", 0.5345, 0.8161, 0.6404], ["Ti", 0.788, 0.4629, 0.7907], ["O", 0.2119, 0.377, 0.655], ["O", 0.7995, 0.6933, 0.88], ["Ti", 0.759, 0.5226, 0.8972], ["O", 0.5028, 0.2887, 0.6275], ["Ti", 0.1974, 0.8133, 0.8158], ["O", 0.7548, 0.8706, 0.6814], ["Ti", 0.819, 0.0617, 0.5836], ["O", 0.1278, 0.6214, 0.4557], ["O", 0.0745, 0.4388, 0.5747], ["Ti", 0.7448, 0.5554, 0.6279], ["O", 0.5383, 0.5496, 0.611], ["O", 0.4959, 0.0697, 0.8806], ["O", 0.0019, 0.6939, 0.5558], ["O", 0.7147, 0.3928, 0.6429], ["O", 0.1236, 0.384, 0.8824], ["Al", 0.9918, 0.9594, 0.8516], ["O", 0.028, 0.8044, 0.8565], ["Ti", 0.9879, 0.6879, 0.8977], ["Al", 0.2531, 0.4187, 0.7107], ["O", 0.3581, 0.2423, 0.7989], ["O", 0.6075, 0.0719, 0.6516], ["O", 0.8732, 0.9037, 0.5607], ["Ti", 0.3143, 0.5717, 0.7819], ["O", 0.7025, 0.0436, 0.7379], ["O", 0.3125, 0.8934, 0.8614], ["Ti", 0.5294, 0.9697, 0.6145], ["O", 0.1359, 0.1362, 0.9927], ["O", 0.7301, 0.612, 0.7958], ["Ti", 0.7364, 0.334, 0.5482], ["O", 0.137, 0.976, 0.8207], ["Al", 0.2227, 0.0465, 0.6077], ["O", 0.8492, 0.0496, 0.6374], ["Al", 0.4878, 0.6941, 0.9031], ["O", 0.13, 0.6347, 0.9941], ["Ti", 0.1245, 0.2139, 0.6873], ["O", 0.1652, 0.0851, 0.6578], ["O", 0.9595, 0.2411, 0.9534], ["O", 0.3489, 0.9949, 0.7386], ["O", 0.9599, 0.9485, 0.7146], ["Ti", 0.4695, 0.757, 0.5014], ["O", 0.6806, 0.1236, 0.8123], ["O", 0.3708, 0.6018, 0.8846], ["Al", 0.6585, 0.9801, 0.7865], ["O", 0.8999, 0.2423, 0.8738], ["Al", 0.9198, 0.1185, 0.9177], ["O", 0.5057, 0.9538, 0.7999], ["O", 0.9673, 0.4893, 0.493], ["O", 0.377, 0.0094, 0.6048], ["O", 0.1087, 0.374, 0.7307], ["Al", 0.9682, 0.3878, 0.867], ["O", 0.7353, 0.8591, 0.8096], ["O", 0.1394, 0.843, 0.7573], ["O", 0.762, 0.4268, 0.851], ["O", 0.1383, 0.6328, 0.9012], ["O", 0.3265, 0.4153, 0.5735], ["O", 0.4805, 0.2601, 0.9442], ["Al", 0.5531, 0.701, 0.6005], ["O", 0.1914, 0.1872, 0.5805], ["O", 0.6877, 0.6393, 0.6725], ["O", 0.3103, 0.7537, 0.4892], ["Ti", 0.0046, 0.3155, 0.7694], ["O", 0.5428, 0.805, 0.7317], ["O", 0.6857, 0.7763, 0.5009], ["O", 0.6285, 0.6299, 0.9868], ["Al", 0.4731, 0.48, 0.8637], ["Al", 0.6271, 0.7776, 0.6877], ["O", 0.0615, 0.0394, 0.898], ["O", 0.892, 0.5235, 0.6486], ["O", 0.7221, 0.2075, 0.589], ["Ti", 0.3751, 0.1527, 0.7471], ["Ti", 0.9205, 0.8141, 0.6841], ["O", 0.5061, 0.5959, 0.4816], ["Ti", 0.9676, 0.5377, 0.5496], ["O", 0.6567, 0.9587, 0.5736], ["O", 0.9662, 0.7547, 0.9512], ["Ti", 0.0485, 0.9945, 0.7603], ["O", 0.7745, 0.2824, 0.4956], ["O", 0.8538, 0.23, 0.7761], ["O", 0.5485, 0.798, 0.8656], ["Ti", 0.6941, 0.7297, 0.837], ["Al", 0.4275, 0.8692, 0.7593], ["O", 0.2267, 0.5841, 0.7265], ["Ti", 0.0899, 0.1147, 0.5331], ["O", 0.0727, 0.1478, 0.7397]]}, "structure_after_r2scan": {"lattice_angstrom": [[11.106, 0.0, 0.0], [0.0, 11.106, 0.0], [0.0, 0.0, 31.114]], "sites_fractional": [["Si", 0.9835, 0.974, 0.4449], ["Ge", 0.2589, 0.2809, 0.4497], ["Si", 0.024, 0.5294, 0.4468], ["Ge", 0.2373, 0.7322, 0.4406], ["Si", 0.529, 0.0124, 0.4448], ["Ge", 0.7231, 0.2303, 0.4448], ["Si", 0.464, 0.4947, 0.4486], ["Ge", 0.7585, 0.7844, 0.4478], ["Si", 0.1179, 0.381, 0.4029], ["Ge", 0.3761, 0.1278, 0.4079], ["Si", 0.1193, 0.874, 0.4002], ["Ge", 0.3761, 0.6214, 0.3963], ["Si", 0.6092, 0.3804, 0.4063], ["Ge", 0.8816, 0.127, 0.404], ["Si", 0.6244, 0.8816, 0.3974], ["Ge", 0.8721, 0.6287, 0.406], ["Si", 0.0029, 0.2512, 0.358], ["Ge", 0.2489, 0.0038, 0.3589], ["Si", 0.9985, 0.7469, 0.3572], ["Ge", 0.2426, 0.4973, 0.355], ["Si", 0.4988, 0.2498, 0.3591], ["Ge", 0.7538, 0.0053, 0.3558], ["Si", 0.5039, 0.7502, 0.3558], ["Ge", 0.7437, 0.4994, 0.3602], ["Si", 0.1223, 0.125, 0.3123], ["Ge", 0.3778, 0.375, 0.3123], ["Si", 0.1223, 0.625, 0.3123], ["Ge", 0.3778, 0.875, 0.3123], ["Si", 0.6223, 0.125, 0.3123], ["Ge", 0.8778, 0.375, 0.3123], ["Si", 0.6223, 0.625, 0.3123], ["Ge", 0.8778, 0.875, 0.3123], ["Si", 0.0027, 0.0, 0.2677], ["Ge", 0.2472, 0.25, 0.2677], ["Si", 0.0027, 0.5, 0.2677], ["Ge", 0.2472, 0.75, 0.2677], ["Si", 0.5027, 0.0, 0.2677], ["Ge", 0.7472, 0.25, 0.2677], ["Si", 0.5027, 0.5, 0.2677], ["Ge", 0.7472, 0.75, 0.2677], ["Si", 0.1223, 0.375, 0.2231], ["Ge", 0.3778, 0.125, 0.2231], ["Si", 0.1223, 0.875, 0.2231], ["Ge", 0.3778, 0.625, 0.2231], ["Si", 0.6223, 0.375, 0.2231], ["Ge", 0.8778, 0.125, 0.2231], ["Si", 0.6223, 0.875, 0.2231], ["Ge", 0.8778, 0.625, 0.2231], ["Si", 0.0027, 0.25, 0.1785], ["Ge", 0.2472, 0.0, 0.1785], ["Si", 0.0027, 0.75, 0.1785], ["Ge", 0.2472, 0.5, 0.1785], ["Si", 0.5027, 0.25, 0.1785], ["Ge", 0.7472, 0.0, 0.1785], ["Si", 0.5027, 0.75, 0.1785], ["Ge", 0.7472, 0.5, 0.1785], ["Si", 0.1223, 0.125, 0.1339], ["Ge", 0.3778, 0.375, 0.1339], ["Si", 0.1223, 0.625, 0.1339], ["Ge", 0.3778, 0.875, 0.1339], ["Si", 0.6223, 0.125, 0.1339], ["Ge", 0.8778, 0.375, 0.1339], ["Si", 0.6223, 0.625, 0.1339], ["Ge", 0.8778, 0.875, 0.1339], ["Si", 0.0034, 0.9987, 0.0898], ["Ge", 0.2502, 0.247, 0.0876], ["Si", 0.001, 0.4982, 0.0895], ["Ge", 0.2476, 0.7513, 0.0886], ["Si", 0.5076, 0.9974, 0.0873], ["Ge", 0.7464, 0.2516, 0.0895], ["Si", 0.5024, 0.4984, 0.0894], ["Ge", 0.7481, 0.7502, 0.0874], ["Si", 0.114, 0.3683, 0.0447], ["Ge", 0.3886, 0.1251, 0.0416], ["Si", 0.1166, 0.8715, 0.0428], ["Ge", 0.388, 0.6315, 0.0454], ["Si", 0.6135, 0.3672, 0.0433], ["Ge", 0.8858, 0.1315, 0.048], ["Si", 0.6303, 0.8772, 0.0396], ["Ge", 0.8808, 0.6227, 0.0433], ["Si", 0.0232, 0.2208, 0.9984], ["Ge", 0.2379, 0.0118, 0.0023], ["Si", 0.0239, 0.7229, 0.9986], ["Ge", 0.2343, 0.5151, 0.0106], ["Si", 0.5313, 0.2211, 0.9938], ["Ge", 0.7575, 0.0241, 0.9996], ["Si", 0.5297, 0.728, 0.9982], ["Ge", 0.7301, 0.5076, 0.0035], ["Al", 0.4769, 0.9273, 0.8555], ["O", 0.9869, 0.2782, 0.6641], ["O", 0.4729, 0.7596, 0.9518], ["O", 0.2765, 0.9805, 0.947], ["O", 0.4887, 0.9182, 0.4816], ["Ti", 0.2427, 0.4929, 0.9048], ["O", 0.7487, 0.2211, 0.6907], ["O", 0.8761, 0.8878, 0.4618], ["O", 0.5325, 0.2038, 0.7437], ["O", 0.7186, 0.7095, 0.5895], ["O", 0.3588, 0.7468, 0.787], ["Al", 0.7584, 0.0388, 0.6798], ["Ti", 0.8666, 0.3781, 0.679], ["O", 0.3942, 0.4318, 0.7441], ["O", 0.9614, 0.4214, 0.8118], ["O", 0.3666, 0.3965, 0.4671], ["O", 0.0153, 0.8167, 0.6327], ["O", 0.2886, 0.1606, 0.878], ["Ti", 0.4982, 0.3474, 0.7862], ["O", 0.0597, 0.0192, 0.4861], ["Ti", 0.2329, 0.01, 0.8932], ["O", 0.8626, 0.0091, 0.8709], ["O", 0.2933, 0.238, 0.711], ["O", 0.4768, 0.5104, 0.8091], ["O", 0.7562, 0.451, 0.9504], ["O", 0.4847, 0.7734, 0.559], ["O", 0.5877, 0.3799, 0.5444], ["Ti", 0.8358, 0.1233, 0.8279], ["O", 0.8197, 0.4819, 0.5665], ["O", 0.1769, 0.2313, 0.4962], ["Al", 0.0225, 0.8444, 0.5773], ["Ti", 0.2016, 0.3546, 0.5969], ["O", 0.1021, 0.2355, 0.8132], ["O", 0.9396, 0.0047, 0.7986], ["Ti", 0.4561, 0.2153, 0.8893], ["O", 0.8411, 0.0142, 0.9526], ["O", 0.1314, 0.9679, 0.5702], ["O", 0.541, 0.3186, 0.8492], ["O", 0.9495, 0.152, 0.5524], ["O", 0.6401, 0.1293, 0.9854], ["O", 0.3565, 0.3732, 0.8812], ["Al", 0.7441, 0.8279, 0.5517], ["O", 0.9394, 0.5137, 0.8965], ["O", 0.6647, 0.3536, 0.7723], ["O", 0.5981, 0.5665, 0.888], ["Ti", 0.4873, 0.4119, 0.5899], ["Al", 0.7048, 0.1978, 0.7501], ["O", 0.2753, 0.4596, 0.9587], ["Al", 0.1208, 0.6767, 0.7438], ["O", 0.16, 0.6484, 0.7994], ["O", 0.2477, 0.4444, 0.8117], ["O", 0.9889, 0.6907, 0.7152], ["Ti", 0.2302, 0.2972, 0.8396], ["O", 0.625, 0.111, 0.4634], ["Al", 0.6536, 0.2431, 0.6419], ["O", 0.8747, 0.418, 0.7362], ["O", 0.5426, 0.8213, 0.6415], ["Ti", 0.7936, 0.4505, 0.7927], ["O", 0.2185, 0.3716, 0.655], ["O", 0.8079, 0.6871, 0.88], ["Ti", 0.7658, 0.5163, 0.8977], ["O", 0.5085, 0.2941, 0.6273], ["Ti", 0.2054, 0.8048, 0.8159], ["O", 0.7707, 0.8718, 0.6779], ["Ti", 0.8286, 0.0673, 0.5815], ["O", 0.1303, 0.6232, 0.4583], ["O", 0.077, 0.4403, 0.5766], ["Ti", 0.7495, 0.5587, 0.6291], ["O", 0.5455, 0.5542, 0.6108], ["O", 0.5027, 0.0623, 0.883], ["O", 0.0083, 0.6957, 0.555], ["O", 0.7197, 0.3965, 0.644], ["O", 0.128, 0.3733, 0.8822], ["Al", 0.0027, 0.9505, 0.8505], ["O", 0.0403, 0.7956, 0.855], ["Ti", 0.9949, 0.6801, 0.8971], ["Al", 0.2605, 0.4119, 0.7106], ["O", 0.3644, 0.2332, 0.7986], ["O", 0.6159, 0.0734, 0.6492], ["O", 0.8818, 0.9067, 0.5601], ["Ti", 0.3234, 0.5603, 0.7821], ["O", 0.7162, 0.0383, 0.7342], ["O", 0.3208, 0.8854, 0.8624], ["Ti", 0.5377, 0.9715, 0.612], ["O", 0.138, 0.1332, 0.9924], ["O", 0.7345, 0.5993, 0.7978], ["Ti", 0.7417, 0.3396, 0.5476], ["O", 0.1484, 0.9676, 0.8199], ["Al", 0.2307, 0.0498, 0.6054], ["O", 0.8618, 0.0555, 0.6354], ["Al", 0.4942, 0.6873, 0.9033], ["O", 0.1338, 0.6302, 0.9928], ["Ti", 0.1298, 0.2107, 0.686], ["O", 0.1721, 0.0833, 0.656], ["O", 0.9627, 0.2329, 0.952], ["O", 0.3499, 0.9871, 0.7389], ["O", 0.9786, 0.9409, 0.7131], ["Ti", 0.4718, 0.7602, 0.5017], ["O", 0.6864, 0.1037, 0.8079], ["O", 0.3778, 0.5932, 0.8851], ["Al", 0.6567, 0.9565, 0.7777], ["O", 0.9052, 0.2271, 0.8721], ["Al", 0.9233, 0.1085, 0.9166], ["O", 0.5077, 0.9501, 0.801], ["O", 0.971, 0.4883, 0.4934], ["O", 0.3859, 0.0142, 0.6034], ["O", 0.1164, 0.3682, 0.7316], ["Al", 0.9706, 0.3752, 0.8679], ["O", 0.7397, 0.8476, 0.8068], ["O", 0.1497, 0.8337, 0.7576], ["O", 0.7688, 0.4141, 0.853], ["O", 0.1445, 0.6243, 0.9008], ["O", 0.3311, 0.4239, 0.574], ["O", 0.4818, 0.2574, 0.9459], ["Al", 0.5611, 0.7061, 0.6008], ["O", 0.1997, 0.1913, 0.5797], ["O", 0.6872, 0.6424, 0.6738], ["O", 0.3124, 0.7586, 0.4905], ["Ti", 0.0108, 0.3063, 0.7693], ["O", 0.5718, 0.8349, 0.7348], ["O", 0.6941, 0.7747, 0.5011], ["O", 0.6319, 0.6279, 0.9871], ["Al", 0.4796, 0.4717, 0.8647], ["Al", 0.64, 0.7866, 0.6872], ["O", 0.0688, 0.0292, 0.8976], ["O", 0.8951, 0.5272, 0.6511], ["O", 0.7294, 0.213, 0.5886], ["Ti", 0.3798, 0.1456, 0.7467], ["Ti", 0.9353, 0.811, 0.6815], ["O", 0.5086, 0.6001, 0.4818], ["Ti", 0.9733, 0.5395, 0.5492], ["O", 0.6664, 0.963, 0.5722], ["O", 0.9733, 0.7492, 0.95], ["Ti", 0.0622, 0.9882, 0.7594], ["O", 0.7776, 0.2843, 0.4957], ["O", 0.8601, 0.22, 0.7759], ["O", 0.5567, 0.7909, 0.8659], ["Ti", 0.7014, 0.7227, 0.8372], ["Al", 0.4337, 0.8663, 0.7602], ["O", 0.2367, 0.5755, 0.7261], ["Ti", 0.0974, 0.1198, 0.5306], ["O", 0.0779, 0.1428, 0.7382]]}, "definitions": "The barrier for holes is the channel's valence edge less the insulator's, and that for electrons is the insulator's conduction edge less the channel's. By our own rule, the glass's valence edge passes over one filled level for every 20 anions, which in oxides usually puts it 0.2 to 0.7 eV under the highest, and with nitrogen can put it further. Its conduction edge passes over up to as many empty levels that are spread over fewer than ten atoms.", "run_times": ["r²SCAN and HSE06 on the channel's crystal in our DFT code (8 atoms): 40 s on 16 vCPUs (AMD EPYC).", "melt, quench and vibrations of the glass with PET-MAD, 6 runs (112 atoms): 2,667 to 2,996 s each on 4 vCPUs (AMD EPYC).", "r²SCAN relaxation of the glass in our DFT code, 6 runs (112 atoms): 187 to 575 s each on 16 vCPUs (AMD EPYC, Intel Xeon).", "levels of the glass in our DFT code, once with HSE06 and twice with dielectric-dependent PBE0, 6 runs (112 atoms): 313 to 1,207 s each on 16 vCPUs (AMD EPYC, Intel Xeon).", "melt and quench of the insulator on the channel with PET-MAD, 10 runs (230 atoms): 1,176 to 1,997 s each on 16 vCPUs (AMD EPYC).", "r²SCAN relaxation of the stack in our DFT code, 10 runs (230 atoms): 217 to 369 s each on 16 vCPUs (AMD EPYC, Intel Xeon)."]}